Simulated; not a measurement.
{"material": "amorphous C₈₀H₂₀ at 2.796 g/cm³", "nominal_atomic_percent": {"C": 80.0, "H": 20.0}, "how_its_cells_were_made": "Learned potentials (NEPs) cooled 6 melts of about 117 atoms (starting temperature 4000 K) at 8.8 to 140 K/ps, at the stated density. Of several coolings of each, the amorphous one of lowest energy was annealed by the learned potential PET-MAD. The amorphous ones were 6 from NEP89. VASP, in r²SCAN+rVV10 without spin, then relaxed each glass's atoms at 0 K. Springs hindered gas molecules from forming while it was hot. The density is an input. So fast a quench leaves far more dangling bonds than a real film has, and the composition may really crystallise or unmix.", "cell": "Number 4 of 6. One cell's values scatter about the glass's.", "atoms_in_the_cell": {"C": 94, "H": 24}, "structure": {"method": "A learned potential's quench, last relaxed in r²SCAN+rVV10 by our DFT code.", "cubic_cell_side_angstrom": 8.815, "positions_angstrom": {"C": [[3.3, 7.83, 8.05], [3.21, 7.04, 0.5], [0.21, 4.62, 4.24], [1.58, 0.5, 0.24], [8.39, 7.57, 0.86], [6.39, 5.87, 2.37], [3.77, 8.36, 2.53], [2.32, 7.38, 7.1], [1.02, 7.53, 7.58], [0.21, 3.18, 4.15], [8.45, 6.02, 0.8], [8.16, 5.29, 5.31], [5.14, 4.48, 4.45], [8.33, 0.19, 5.1], [2.95, 7.32, 3.19], [0.33, 2.27, 6.12], [0.39, 6.2, 5.82], [2.92, 3.79, 6.65], [4.12, 4.4, 6.87], [5.21, 3.88, 5.92], [1.59, 2.85, 1.24], [8.58, 2.07, 8.75], [7.75, 3.34, 0.19], [5.96, 1.21, 0.89], [2.79, 0.51, 8.42], [7.74, 5.21, 1.94], [1.13, 5.77, 0.96], [7.47, 7.61, 4.4], [1.68, 5.96, 5.41], [8.79, 7.05, 6.83], [4.11, 6.53, 5.53], [7.38, 2.66, 2.4], [3.96, 5.32, 1.81], [1.95, 4.99, 0.04], [5.34, 6.07, 8.63], [4.25, 1.43, 6.72], [1.6, 3.56, 8.77], [4.76, 7.31, 7.75], [1.3, 5.68, 2.45], [7.41, 0.32, 2.76], [8.23, 0.99, 3.81], [7.6, 3.77, 1.57], [0.73, 0.28, 4.11], [2.94, 2.76, 1.83], [8.4, 1.15, 6.35], [4.54, 7.63, 1.42], [0.9, 8.0, 0.18], [6.45, 3.17, 8.12], [2.72, 6.68, 5.97], [1.7, 7.18, 2.49], [3.33, 5.45, 0.41], [1.82, 7.13, 0.99], [8.76, 5.57, 3.06], [0.7, 7.99, 3.12], [5.39, 8.66, 0.68], [1.77, 4.77, 4.55], [6.92, 1.42, 1.93], [7.4, 7.18, 7.04], [6.55, 3.62, 6.63], [7.78, 4.44, 6.49], [4.49, 4.88, 8.3], [6.98, 6.23, 4.92], [5.08, 6.93, 6.39], [1.79, 1.22, 4.41], [4.15, 0.45, 3.64], [6.41, 1.65, 8.17], [5.74, 1.63, 4.91], [3.62, 2.68, 4.6], [8.42, 7.08, 3.39], [5.21, 6.13, 1.42], [1.25, 2.48, 5.01], [7.83, 1.17, 7.83], [0.22, 3.36, 8.24], [5.42, 0.55, 4.15], [8.13, 2.4, 3.58], [8.33, 8.05, 2.25], [5.21, 3.68, 0.04], [0.15, 3.57, 6.82], [3.12, 1.33, 4.16], [6.4, 8.41, 3.62], [3.52, 5.97, 3.16], [3.45, 4.0, 2.53], [6.44, 6.73, 6.18], [4.71, 2.42, 5.61], [5.36, 8.51, 8.18], [4.52, 5.85, 4.28], [3.17, 1.72, 7.72], [2.51, 2.92, 7.75], [5.52, 0.85, 7.32], [4.41, 3.48, 3.57], [2.43, 3.46, 5.24], [5.98, 5.64, 3.9], [0.84, 1.59, 0.9], [2.41, 4.97, 3.21]], "H": [[1.79, 5.38, 7.85], [7.76, 5.12, 7.32], [5.12, 2.82, 3.06], [4.5, 2.88, 8.77], [6.77, 1.87, 5.02], [3.63, 2.38, 1.1], [6.08, 0.54, 6.43], [7.94, 0.17, 8.17], [3.09, 0.17, 1.94], [3.84, 0.61, 6.12], [7.03, 7.68, 7.89], [5.79, 7.74, 3.06], [0.95, 3.4, 1.93], [0.99, 4.2, 6.59], [6.88, 2.72, 6.16], [0.45, 1.15, 1.8], [5.13, 1.87, 1.14], [6.37, 5.95, 8.35], [7.46, 7.92, 0.45], [6.78, 6.86, 2.4], [5.47, 3.81, 1.09], [2.73, 7.62, 4.2], [8.11, 5.69, 8.65], [2.88, 1.99, 2.56]]}}, "density": {"method": "It's an input.", "g_per_cm3": 2.8}, "pressure": {"method": "The static pressure at that density, in r²SCAN+rVV10 by our DFT code.", "known_error": "It was within 1.5 GPa of VASP's in 19 films. It depends on the quench, and isn't a prediction of a deposited film's stress.", "caution": "Some of these results are doubtful; see the notes after them.", "gpa": 19.7, "notes_on_the_results": {"caution": ["At this density the quenched network is strongly compressed, so the values below aren't those of a film that is free of stress."]}}, "thermal_conductivity": {"method": "Calculated by the harmonic theory of Allen and Feldman, in r²SCAN+rVV10 without spin, by our plane-wave PAW DFT code. That relaxed the cell's atoms again at its volume, to 0.003 eV/Å, and found its force constants by perturbation theory, at 500 eV and the k-point (¼, ¼, ¼). They were interpolated to 4×4×4 wavevectors. The long-ranged forces of the Born charges are left out in this cell, where the filled and empty levels at that k-point, which may be a defect's, lie within 0.5 eV, and the levels there are smeared by 0.05 eV. A mode's diffusivity sums its couplings to the others by the heat flux, and we gave that sum's delta function a Gaussian's standard deviation of 2.9 meV, which is four spacings of the lower half of the modes. The modes have Bose–Einstein statistics, and the structure is frozen at every temperature. Anharmonicity, the long free paths of sound waves, any electrons' heat and a film's interfaces are left out.", "known_error": "It failed its check, and can read far too low. For 17 films of silicon nitride, silicon and carbon at room temperature, it gave a median 0.7 of the measured value, and 0.4 to 1.0 for eight in ten. It told them apart no better than one constant does. Hydrogenated silicon came out at a third of the measured value, and a bulk diamond-like carbon at under a tenth. Three carbon films read 0.8 to 1.5 at room temperature, and 0.4 to 0.9 at 100 K.", "cautions": ["Some of these results are doubtful; see the notes after them."], "at_300_k_w_per_m_k": 1.88, "along_x_y_and_z_at_300_k_w_per_m_k": [2.05, 1.8, 1.8], "by_temperature_w_per_m_k": {"100 K": 0.429, "150 K": 0.818, "200 K": 1.21, "250 K": 1.57, "300 K": 1.88, "400 K": 2.36, "500 K": 2.68, "600 K": 2.9}, "notes_on_the_results": {"cautions": ["In this cell, halving or doubling the Gaussian changes the value at 300 K by 15%.", "In this cell, halving or doubling the Gaussian changes the value at 100 K by 45%."]}}, "run_times": ["r²SCAN+rVV10 relaxation, perturbation theory and Allen–Feldman sums in our DFT code (118 atoms): 354 s on 16 vCPUs (AMD EPYC)."]}